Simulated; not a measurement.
{"formula": "BaNd2In2O7", "space_group": "P4_2/mnm", "property": "band gap", "method": {"name": "HSE06, without phonons or spin–orbit coupling", "program": "our DFT code", "known_error": "In our tests on crystals other than halides to which it gave 4 to 6 eV, HSE06 missed 14 measured band gaps by 0.4 eV on average, nearly always too narrow, and 28 edges of absorption by as much, either way."}, "notes": ["Real 4f levels can lie within the gap, and absorb light below it.", "The gap with spin–orbit coupling isn't calculated, since our PAW files with 4f electrons in the core are only scalar-relativistic.", "Spin–orbit coupling, which is left out, may narrow this gap.", "The remaining notes are on the crystal's structure and ground state.", "Nd is calculated as trivalent, with its 4f electrons held in the core, so their moment and levels are left out. Its PAW file is pslibrary's, regenerated with an added f projector that was set by agreement with VASP."], "structure": {"cell": {"a": 5.913, "c": 20.53}, "sites": [["Ba", "4f", 0.2402, 0.2402, 0], ["Nd", "8j", 0.2219, 0.2219, 0.1852], ["In", "8j", 0.2411, 0.2411, 0.397], ["O", "4e", 0, 0, 0.0916], ["O", "4e", 0, 0, 0.3641], ["O", "4g", 0.2971, 0.7029, 0], ["O", "8h", 0, 0.5, 0.1169], ["O", "8j", 0.3194, 0.3194, 0.2887]], "relaxed_in": "r²SCAN", "starting_structure": "a calculated one from the Materials Project"}, "values": {"band_gap_eV": 4.03, "gap_type": "direct", "valence_top_at": "Γ", "conduction_bottom_at": "Γ", "least_direct_gap_eV": 4.03, "band_gap_with_spin_orbit_eV": null}, "ground_state": {"method": "r²SCAN", "program": "our DFT code", "energy_above_hull_meV_per_atom": 0, "band_gap_eV": 3.21, "magnetic_order_without_4f_moments": "none"}, "run_times": {"this_property": ["Our DFT code, HSE06 single point with band energies (48 atoms, 16 k-points, bands at 3 k-points): 3.7 min on 32 vCPUs (AMD EPYC)."]}}